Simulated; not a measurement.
{"formula": "Sr2Cu2CoO2S2", "space_group": "I4/mmm", "property": "surface energy and band edges", "of": {"face": "(1 0 3)", "terminations": ["CoO, with Sr at 0.74 Å beneath it as cut", "Sr, with Cu at 0.09 Å beneath it as cut"]}, "method": {"name": "r²SCAN on a slab", "program": "dft", "known_error": "Magnets with a gap are untested, and on ten faces of other crystals ionisation energies were on average 0.8 eV too low in r²SCAN and 0.4 eV off in HSE06, and up to 1.7 and 1.1 too low."}, "notes": ["The slab was started in the crystal's magnetic order, and no other was tried at the face.", "The band edges are the crystal's own, and leave out the face's states in the gap, which either side may hold.", "The moments are sizes, for each element's outermost atoms, however deep those lie. Each is within a sphere whose radius is about 0.4 of its atom's shortest bond, so a change in that bond at the face changes the value by that alone.", "The slab's two sides differ, so its energy and stress are their means, and any pair of numbers is in the order of the terminations.", "The slab's atoms weren't shaken in DFT, so any distortion that orders the orbitals at the face may have been missed. In our tests with a U on six faces whose ions have a choice of orbitals, shaking lowered two surface energies, by 12 and 23%.", "The slab is bare and stoichiometric. A learned potential (PET-OMat) chose its cut and starting positions, from which r²SCAN relaxed it, with its middle held. A reconstruction may have been missed.", "The remaining notes are on the crystal's structure and ground state.", "r²SCAN can choose the wrong magnetic order, or give one to a crystal that really has none.", "r²SCAN puts the magnetic metals Cr, Fe and Co too low in energy beside many of their compounds, so this crystal's energy above the hull may be too high."], "caution": "The crystal's structure or ground state is in some doubt; see the notes after the results.", "values": {"mean_surface_energy_J_per_m2": 0.78, "ionisation_energy_eV": [3.91, 3.01], "electron_affinity_eV": [2.55, 1.65], "filled_surface_states_above_valence_top_eV": 0.32, "mean_tensile_surface_stress_averaged_over_directions_N_per_m": 1.4, "outer_atoms_move_out_from_slab_middle_A": [{"O": -0.06, "Co": -0.23}, {"Sr": -0.19}], "moment_within_spheres_of_topmost_atoms_μB": [{"Co": 2.32}, {"Co": 2.36}], "their_moment_within_spheres_in_the_crystal_μB": [{"Co": 2.36}, {"Co": 2.36}]}, "structure": {"cell": {"a": 3.94, "c": 18.192}, "sites": [["Sr", "4e", 0, 0, 0.4076], ["Cu", "4d", 0, 0.5, 0.25], ["Co", "2a", 0, 0, 0], ["O", "4c", 0, 0.5, 0], ["S", "4e", 0, 0, 0.174]], "relaxed_in": "r²SCAN", "starting_structure": "a measured one from the Crystallography Open Database", "slab": {"atoms": 108, "thickness_A": 19.8, "surface_cell": {"a": 7.88, "b": 11.01, "gamma": 80.2}}}, "ground_state": {"method": "r²SCAN", "program": "dft", "energy_above_hull_meV_per_atom": 65, "magnetic_order": "antiferromagnetic"}, "notes_on_the_results": {"notes": ["A calculation of the band edges in HSE06 failed.", "The cut breaks 9.4 Sr–S (3.14 to 3.18 Å), 4.7 Cu–S (2.41 Å), 4.7 Sr–O (2.59 Å) and 2.3 Co–O (1.97 Å) bonds per nm², besides 4.7 Cu–Cu (2.76 to 2.81 Å) and 2.3 Co–S (3.17 Å) contacts, for the two new faces together.", "Another cut of this face gives 0.83 J/m².", "The remaining notes are on the crystal's structure and ground state.", "In its magnetic order, a distortion strains the crystal by up to 0.9%, which is averaged out in the structure that is given.", "Without a U, the gap in r²SCAN of a compound with moments on an open d shell can be several times too narrow."]}, "run_times": {"this_property": ["The learned potential PET-OMat, first guess at the structure, which DFT may not use (18 atoms): 11 s on 4 vCPUs (AMD EPYC).", "The learned potential PET-OMat, screening and relaxations of candidate slabs, 5 runs: from 66 s (at most 96 atoms, 1 face) to 4.1 min (at most 96 atoms, 10 faces) on 16 vCPUs (AMD EPYC), summing to 11 min.", "r²SCAN single point, 19 runs (spin-polarised): from 30 s (36 atoms, 9 k-points, cell with vacuum) to 26 min (108 atoms, 6 k-points, cell with vacuum) on 16 vCPUs (AMD EPYC), summing to 2.2 h.", "r²SCAN single point, 3 runs (18 atoms, spin-polarised): from 42 s (48 k-points) to 80 s (63 k-points) on 4 vCPUs (AMD EPYC), summing to 3.0 min.", "r²SCAN relaxation in a fixed cell, 10 runs (spin-polarised, cell with vacuum): from 38 s (36 atoms, 9 k-points, 4 steps) to 20 min (72 atoms, 6 k-points, 11 steps) on 16 vCPUs (AMD EPYC), summing to 84 min.", "r²SCAN single point with band energies, 5 runs (spin-polarised, cell with vacuum): from 3.4 min (54 atoms, 16 k-points, bands at 28 k-points) to 31 min (108 atoms, 12 k-points, bands at 17 k-points) on 16 vCPUs (AMD EPYC), summing to 75 min.", "r²SCAN single point with band energies (18 atoms, 24 k-points, bands at 1 k-point, spin-polarised): 21 s on 4 vCPUs (AMD EPYC).", "HSE06 single point with band energies (18 atoms, 24 k-points, bands at 2 k-points, spin-polarised): 56 s on 16 vCPUs (AMD EPYC).", "HSE06 single point, with its SCF unconverged, 4 runs (spin-polarised, cell with vacuum): from 8.7 min (54 atoms, 4 k-points) to 31 min (72 atoms, 6 k-points) on 32 vCPUs (AMD EPYC), summing to 78 min.", "HSE06 single point, with its SCF unconverged, 4 runs (spin-polarised, cell with vacuum): from 5.9 min (36 atoms, 9 k-points) to 28 min (54 atoms, 4 k-points) on 16 vCPUs (AMD EPYC), summing to 60 min.", "HSE06 single point (72 atoms, 4 k-points, spin-polarised, cell with vacuum): 14 min on 16 vCPUs (AMD EPYC).", "Together these used 142 vCPU-hours.", "These runs were for 5 cuts of its faces together."]}}